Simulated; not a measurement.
{"material": "Immm CsS(010) on R-3 Te₄O₉(0001)", "family": "junctions of semiconductors and insulators", "design": {"substrate": "Te4O9", "film": "CsS", "fit": 1}, "method": "One abrupt interface between two stoichiometric slabs in vacuum, at 0 K, with the film strained to the substrate. Indices are on the axes of each space group's standard setting. Each crystal was relaxed beforehand in r²SCAN+rVV10 in VASP. The learned potential PET-MAD ranked its faces and endings, and with D3 chose the arrangement, and but for magnetic metals and some other magnets set the film's thinning and inner displacements and each slab's far face, which DFT holds as they are. r²SCAN+rVV10 in our DFT code (PAW, 480 eV, dipole correction) relaxed up to 6 Å on each side of the interface, and the same atoms of each slab alone, for up to three pairs of endings. The values are those of the pair with the highest work of separation less the cost of its two cuts, which is the potential's less what the bare slabs gain in DFT. Band edges are those of the unstrained bulk crystals in HSE06, plus any spin–orbit shift from r²SCAN in VASP, lined up by the atoms' potentials in each slab's middle, and followed to the interface along any field there.", "check_against_measurements": {"summary": "The valence offsets were compared with published measurements on 103 pairs, whatever face was measured, and the conduction offsets on 40, many of them derived from measured gaps. They were 0.91 and 0.93 eV off (root mean square). Half of the valence offsets were within 0.38 eV, but 19 missed by over 1 eV, and the worst by 3.9 eV. Sorted afterwards, those with a face that is said to be made neutral by a partly filled plane, or with a warning of a field, did no better than predicting no change, and those with a gap of over 6 eV were about 1.2 eV off. The work and the dipole are unchecked. About a fifth of the library was added after this comparison: most of its magnets, ordered alloys and semimetals, every crystal of over 24 atoms, and those with Pr, Nd or a noble gas.", "properties": {"valence offset": {"bar": "missed, with a mean error in a change of 0.92 eV, against a bar of 0.35 and 1.76 for predicting no change", "least_change_taken_as_resolved": "0.95 eV"}, "conduction offset": {"bar": "missed, with a mean error in a change of 0.70 eV, against a bar of 0.35 and 1.42 for predicting no change", "least_change_taken_as_resolved": "0.95 eV"}}}, "known_limit": "Our DFT code often warns that a k-mesh, which is shifted off Γ, lacks the crystal's symmetry. For 107 bulk crystals with that warning, the HSE06 gaps were within 0.1 eV of VASP's. Its effect on the slabs is untested.", "warnings": ["Only those faces of Te₄O₉ that have small cells were tried, so it may have one of lower energy.", "Nothing tests how far the two crystals would react in time, or whether this interface could be grown. Other faces, endings or oxygen contents can give very different values."], "caution": "Some of these results are doubtful; see the notes after them.", "substrate": {"formula": "Te4O9", "space_group": "R-3", "lattice_lengths_A": [9.298, 9.298, 14.438], "face": "(0001)", "cells_in_the_ending": 1, "outer_planes_before_relaxing": "Te₃O₃, O₆ at 0.5 Å, Te at 1.1 Å, Te at 1.6 Å", "on_the_relaxed_bare_face": "each element's outermost atom lies at a depth of 0.0 Å for O and 0.3 Å for Te", "hse06_gap_eV": 3.62, "r2scan_rvv10_gap_without_spin_orbit_coupling_eV": 2.86, "spin_orbit_coupling_included": true, "bare_ionisation_energy_eV": 7.42, "bare_electron_affinity_eV": 3.8}, "film": {"formula": "CsS", "space_group": "Immm", "lattice_lengths_A": [5.132, 7.331, 8.886], "face": "(010)", "cells_in_the_ending": 1, "outer_planes_before_relaxing": "S, Cs₂ at 1.1 Å, S at 2.1 Å", "on_the_relaxed_bare_face": "each element's outermost atom lies at a depth of 0.0 Å for S and 0.9 Å for Cs", "note": "The lattice lengths are the unstrained crystal's, and the bare levels the strained film's.", "hse06_gap_eV": 2.7, "r2scan_rvv10_gap_without_spin_orbit_coupling_eV": 1.91, "spin_orbit_coupling_included": true, "bare_ionisation_energy_eV": 4.13, "bare_electron_affinity_eV": 1.43}, "fit": "3 cells of CsS(010) on 2 of Te₄O₉(0001), with [001] along [11-20], in 149.7 Å² and 268 atoms; the film is strained by +4.6% and +4.6% in the plane and −4.9% along its normal", "values": {"valence_offset_eV": 3.1, "conduction_offset_eV": 2.19, "work_of_separation_J_per_m2": 0.36, "shortest_distance_across_A": 2.76, "interface_dipole_eV": -0.18, "alignment": "staggered (type II), with the lower conduction edge in Te₄O₉ and the higher valence edge in CsS"}, "standard_errors": {"valence_offset_eV": 0.2, "conduction_offset_eV": 0.2, "interface_dipole_eV": 0.2}, "definitions": {"valence_offset_eV": "The film's valence edge less the substrate's.", "conduction_offset_eV": "The film's conduction edge less the substrate's.", "work_of_separation_J_per_m2": "The energy to part the interface into two relaxed slabs, with the film still strained.", "shortest_distance_across_A": "The shortest distance between an atom of the substrate and one of the film.", "interface_dipole_eV": "How far joining raises the film's levels against the substrate's, from where a common vacuum level puts them.", "standard_errors": "Rough allowances for tied endings, a field in a slab, charge in r²SCAN's bands or a semimetal's gap on the k-mesh. They aren't statistical, and leave out the method's own error."}, "search": ["the learned potential PET-MAD, with D3's dispersion, relaxed 32 placings, and has a work of separation of 0.57 J/m² for this one", "Te₄O₉ ends, before relaxing and in one cell of its face, in Te₃O₃, O₆ at 0.5 Å, Te at 1.1 Å, Te at 1.6 Å", "CsS ends, before relaxing and in one cell of its face, in S, Cs₂ at 1.1 Å, S at 2.1 Å"], "other_endings": [], "bonding": "shortest distance across 2.76 Å (S–Te, the film's atom first); contacts within 1.17 times their covalent radii and 0.7 Å of both atoms' shortest: S–Te 0.7 per nm² at 2.76 Å, Cs–O 10.0 per nm² at 2.96–3.52 Å, Cs–Te 2.7 per nm² at 3.64–3.87 Å", "structure": {"cell_A": [[9.298, 0.0, 0.0], [0.0, 16.105, 0.0], [0.0, 0.0, 48.0]], "symbols": "O O O Te Te Te O O O O O O Te Te O O O O O O Te Te Te O O O O O O Te Te Te O O O O O O Te Te O O O O O O Te Te Te O O O O O O Te Te Te O O O O O O Te Te O O O O O O Te Te Te O O O O O O Te Te Te O O O O O O Te Te O O O O O O Te Te Te O O O O O O Te Te Te O O O O O O Te Te O O O O O O Te Te Te O O O O O O Te Te Te O O O O O O Te Te O O O O O O Te Te Te O O O O O O Te Te Te O O O O O O Te Te O O O O O O Te Te Te O O O O O O Te Te Te O O O O O O Te Te O O O O O O Te Te Te O O O S Cs Cs S S Cs Cs S S Cs Cs S S Cs Cs S S Cs Cs S S Cs Cs S S Cs Cs S S Cs Cs S S Cs Cs S S Cs Cs S S Cs Cs S S Cs Cs S S Cs Cs S S Cs Cs S S Cs Cs S", "substrate_atoms": 208, "positions_from_the_learned_potential_A": [[1.53, 0.21, 6.69], [4.07, 6.62, 6.69], [8.35, 1.22, 6.69], [7.19, 2.8, 6.97], [3.48, 0.42, 6.97], [3.28, 4.83, 6.97], [1.52, 5.61, 7.09], [8.75, 3.93, 7.1], [8.32, 6.56, 7.1], [2.5, 2.9, 7.48], [5.91, 4.44, 7.48], [5.54, 0.71, 7.48], [4.65, 8.06, 7.81], [0.0, 5.37, 8.3], [7.01, 2.43, 8.83], [3.24, 0.77, 8.83], [3.69, 4.86, 8.83], [3.14, 7.74, 9.02], [0.48, 1.47, 9.02], [5.68, 6.9, 9.02], [2.09, 2.48, 9.3], [5.75, 5.01, 9.3], [6.11, 0.57, 9.3], [7.77, 5.22, 9.44], [0.64, 6.77, 9.44], [0.9, 4.12, 9.44], [6.18, 2.83, 11.58], [4.01, 1.29, 11.58], [3.76, 3.94, 11.58], [2.55, 5.54, 11.75], [8.17, 3.08, 11.75], [7.88, 7.49, 11.75], [1.52, 0.26, 11.96], [4.11, 6.61, 11.96], [8.32, 1.18, 11.96], [7.03, 5.6, 12.25], [1.34, 7.22, 12.25], [0.93, 3.29, 12.25], [4.65, 2.68, 12.7], [4.65, 8.05, 13.14], [2.27, 5.13, 13.58], [7.96, 3.52, 13.58], [8.37, 7.45, 13.58], [3.13, 2.43, 13.88], [5.18, 4.13, 13.88], [5.63, 1.5, 13.88], [6.75, 5.2, 14.09], [1.12, 7.66, 14.09], [1.42, 3.25, 14.09], [3.12, 7.91, 14.25], [0.64, 1.4, 14.25], [5.54, 6.8, 14.25], [1.53, 5.51, 16.4], [8.66, 3.97, 16.4], [8.41, 6.62, 16.4], [2.55, 0.17, 16.56], [3.53, 5.76, 16.56], [7.88, 2.12, 16.56], [6.17, 2.94, 16.77], [4.11, 1.24, 16.77], [3.67, 3.87, 16.77], [7.03, 0.24, 17.07], [1.34, 1.85, 17.07], [5.58, 5.97, 17.07], [9.3, 5.37, 17.51], [4.65, 2.68, 17.95], [6.92, 7.82, 18.4], [3.31, 6.21, 18.4], [8.37, 2.08, 18.4], [7.78, 5.11, 18.69], [0.54, 6.81, 18.69], [0.98, 4.18, 18.69], [2.1, 7.88, 18.9], [1.12, 2.29, 18.9], [6.07, 5.93, 18.9], [3.12, 2.54, 19.07], [5.29, 4.08, 19.07], [5.54, 1.43, 19.07], [1.54, 0.13, 21.32], [3.98, 6.66, 21.25], [8.41, 1.27, 21.33], [7.16, 2.9, 21.39], [3.54, 0.38, 21.32], [3.2, 4.8, 21.34], [1.49, 5.64, 21.65], [8.79, 3.88, 21.68], [8.21, 6.49, 21.68], [2.27, 2.9, 21.8], [6.05, 4.59, 21.89], [5.6, 0.53, 21.85], [4.66, 8.06, 22.35], [9.27, 5.35, 22.85], [6.8, 2.48, 23.25], [3.39, 0.91, 23.17], [3.72, 4.66, 23.19], [3.12, 7.92, 23.61], [0.61, 1.39, 23.7], [5.66, 6.85, 23.54], [2.15, 2.55, 23.64], [5.75, 4.94, 23.77], [5.96, 0.58, 23.72], [7.77, 5.2, 24.05], [0.56, 6.82, 23.97], [0.91, 4.11, 24.0], [6.18, 8.26, 6.69], [8.72, 14.68, 6.69], [3.71, 9.28, 6.69], [2.54, 10.86, 6.97], [8.13, 8.48, 6.97], [7.93, 12.88, 6.97], [6.17, 13.66, 7.09], [4.1, 11.98, 7.1], [3.67, 14.62, 7.1], [7.15, 10.95, 7.48], [1.26, 12.5, 7.48], [0.89, 8.77, 7.48], [0.0, 0.0, 7.81], [4.65, 13.42, 8.3], [2.36, 10.48, 8.83], [7.89, 8.82, 8.83], [8.34, 12.92, 8.83], [7.79, 15.79, 9.02], [5.13, 9.52, 9.02], [1.03, 14.96, 9.02], [6.74, 10.54, 9.3], [1.11, 13.06, 9.3], [1.46, 8.62, 9.3], [3.12, 13.27, 9.44], [5.28, 14.83, 9.44], [5.55, 12.17, 9.44], [1.53, 10.88, 11.58], [8.66, 9.34, 11.58], [8.41, 11.99, 11.58], [7.19, 13.59, 11.75], [3.53, 11.13, 11.75], [3.23, 15.54, 11.75], [6.17, 8.31, 11.96], [8.76, 14.66, 11.96], [3.67, 9.24, 11.96], [2.38, 13.66, 12.25], [5.99, 15.27, 12.25], [5.58, 11.34, 12.25], [9.3, 10.74, 12.7], [9.3, 16.1, 13.14], [6.92, 13.18, 13.58], [3.31, 11.57, 13.58], [3.72, 15.5, 13.58], [7.78, 10.48, 13.88], [0.54, 12.18, 13.88], [0.98, 9.55, 13.88], [2.1, 13.25, 14.09], [5.77, 15.71, 14.09], [6.07, 11.3, 14.09], [7.77, 15.96, 14.25], [5.29, 9.45, 14.25], [0.89, 14.85, 14.25], [6.18, 13.57, 16.4], [4.01, 12.02, 16.4], [3.76, 14.67, 16.4], [7.19, 8.22, 16.56], [8.17, 13.81, 16.56], [3.23, 10.17, 16.56], [1.52, 10.99, 16.77], [8.76, 9.29, 16.77], [8.32, 11.92, 16.77], [2.38, 8.29, 17.07], [5.99, 9.9, 17.07], [0.93, 14.02, 17.07], [4.65, 13.42, 17.51], [9.3, 10.74, 17.95], [2.27, 15.87, 18.4], [7.96, 14.26, 18.4], [3.72, 10.14, 18.4], [3.13, 13.16, 18.69], [5.18, 14.86, 18.69], [5.63, 12.24, 18.69], [6.75, 15.93, 18.9], [5.77, 10.34, 18.9], [1.42, 13.99, 18.9], [7.77, 10.59, 19.07], [0.64, 12.13, 19.07], [0.89, 9.48, 19.07], [6.18, 8.19, 21.21], [8.65, 14.68, 21.29], [3.76, 9.33, 21.25], [2.59, 10.97, 21.23], [8.18, 8.37, 21.26], [7.83, 12.84, 21.26], [6.18, 13.75, 21.63], [4.19, 11.95, 21.6], [3.63, 14.58, 21.62], [6.85, 11.03, 21.76], [1.45, 12.71, 21.73], [0.99, 8.47, 21.72], [9.27, 16.09, 22.42], [4.66, 13.42, 22.78], [2.08, 10.58, 23.06], [8.12, 9.0, 23.09], [8.42, 12.6, 23.09], [7.73, 15.91, 23.69], [5.29, 9.46, 23.62], [0.85, 14.82, 23.68], [6.81, 10.67, 23.63], [1.19, 12.9, 23.58], [1.31, 8.63, 23.56], [3.13, 13.16, 23.93], [5.22, 14.83, 23.98], [5.61, 12.23, 23.98], [6.1, 6.32, 41.31], [8.04, 3.63, 40.41], [4.16, 3.63, 40.41], [6.1, 6.32, 39.19], [1.45, 3.63, 38.06], [3.47, 6.31, 36.92], [8.73, 6.32, 36.92], [1.46, 3.63, 35.94], [6.1, 6.32, 34.56], [8.16, 3.64, 33.51], [4.04, 3.62, 33.51], [6.1, 6.32, 32.45], [1.45, 3.63, 31.08], [3.67, 6.46, 29.78], [8.64, 6.43, 29.98], [1.26, 3.64, 28.99], [6.27, 5.09, 27.82], [8.41, 2.9, 26.15], [3.78, 3.11, 26.88], [4.97, 6.08, 26.55], [6.1, 11.69, 41.31], [8.04, 9.0, 40.41], [4.16, 9.0, 40.41], [6.1, 11.68, 39.19], [1.45, 9.0, 38.06], [3.47, 11.68, 36.92], [8.73, 11.69, 36.92], [1.46, 9.0, 35.94], [6.1, 11.69, 34.56], [8.16, 9.0, 33.51], [4.04, 8.99, 33.51], [6.1, 11.68, 32.45], [1.45, 9.0, 31.08], [3.63, 11.63, 29.94], [8.6, 11.64, 29.88], [1.42, 9.04, 28.98], [6.1, 9.44, 28.76], [7.8, 7.78, 26.13], [3.71, 9.25, 26.36], [6.32, 11.03, 27.45], [6.1, 0.95, 41.31], [8.04, 14.37, 40.41], [4.16, 14.37, 40.41], [6.1, 0.95, 39.19], [1.45, 14.37, 38.06], [3.47, 0.94, 36.92], [8.73, 0.95, 36.92], [1.46, 14.37, 35.94], [6.1, 0.95, 34.56], [8.16, 14.37, 33.51], [4.04, 14.36, 33.51], [6.1, 0.95, 32.45], [1.45, 14.37, 31.08], [3.46, 0.85, 29.97], [8.73, 0.89, 30.04], [1.41, 14.34, 28.98], [6.15, 15.14, 28.81], [7.85, 13.94, 26.02], [3.85, 13.86, 26.65], [5.92, 0.42, 27.23]], "relaxed_positions_A": [[1.53, 0.21, 6.69], [4.07, 6.62, 6.69], [8.35, 1.22, 6.69], [7.19, 2.8, 6.97], [3.48, 0.42, 6.97], [3.28, 4.83, 6.97], [1.52, 5.61, 7.09], [8.75, 3.93, 7.1], [8.32, 6.56, 7.1], [2.5, 2.9, 7.48], [5.91, 4.44, 7.48], [5.54, 0.71, 7.48], [4.65, 8.06, 7.81], [0.0, 5.37, 8.3], [7.01, 2.43, 8.83], [3.24, 0.77, 8.83], [3.69, 4.86, 8.83], [3.14, 7.74, 9.02], [0.48, 1.47, 9.02], [5.68, 6.9, 9.02], [2.09, 2.48, 9.3], [5.75, 5.01, 9.3], [6.11, 0.57, 9.3], [7.77, 5.22, 9.44], [0.64, 6.77, 9.44], [0.9, 4.12, 9.44], [6.18, 2.83, 11.58], [4.01, 1.29, 11.58], [3.76, 3.94, 11.58], [2.55, 5.54, 11.75], [8.17, 3.08, 11.75], [7.88, 7.49, 11.75], [1.52, 0.26, 11.96], [4.11, 6.61, 11.96], [8.32, 1.18, 11.96], [7.03, 5.6, 12.25], [1.34, 7.22, 12.25], [0.93, 3.29, 12.25], [4.65, 2.68, 12.7], [4.65, 8.05, 13.14], [2.27, 5.13, 13.58], [7.96, 3.52, 13.58], [8.37, 7.45, 13.58], [3.13, 2.43, 13.88], [5.18, 4.13, 13.88], [5.63, 1.5, 13.88], [6.75, 5.2, 14.09], [1.12, 7.66, 14.09], [1.42, 3.25, 14.09], [3.12, 7.91, 14.25], [0.64, 1.4, 14.25], [5.54, 6.8, 14.25], [1.53, 5.51, 16.4], [8.66, 3.97, 16.4], [8.41, 6.62, 16.4], [2.55, 0.17, 16.56], [3.53, 5.76, 16.56], [7.88, 2.12, 16.56], [6.17, 2.94, 16.77], [4.11, 1.24, 16.77], [3.67, 3.87, 16.77], [7.03, 0.24, 17.07], [1.34, 1.85, 17.07], [5.58, 5.97, 17.07], [9.3, 5.37, 17.51], [4.65, 2.68, 17.95], [6.92, 7.82, 18.4], [3.31, 6.21, 18.4], [8.37, 2.08, 18.4], [7.78, 5.11, 18.69], [0.54, 6.81, 18.69], [0.98, 4.18, 18.69], [2.1, 7.88, 18.9], [1.12, 2.29, 18.9], [6.07, 5.93, 18.9], [3.12, 2.54, 19.07], [5.29, 4.08, 19.07], [5.54, 1.43, 19.07], [1.53, 0.11, 21.27], [3.97, 6.69, 21.23], [8.39, 1.26, 21.28], [7.12, 2.89, 21.47], [3.51, 0.38, 21.39], [3.23, 4.84, 21.44], [1.49, 5.61, 21.66], [8.74, 3.9, 21.69], [8.27, 6.51, 21.65], [2.33, 2.92, 21.87], [5.97, 4.52, 21.98], [5.56, 0.54, 21.93], [4.68, 8.06, 22.35], [9.26, 5.35, 22.86], [6.91, 2.39, 23.3], [3.31, 0.87, 23.23], [3.68, 4.78, 23.29], [3.15, 7.87, 23.58], [0.57, 1.4, 23.67], [5.67, 6.86, 23.48], [2.11, 2.53, 23.7], [5.72, 4.97, 23.9], [6.0, 0.55, 23.78], [7.77, 5.21, 24.05], [0.63, 6.78, 23.96], [0.88, 4.09, 23.98], [6.18, 8.26, 6.69], [8.72, 14.68, 6.69], [3.71, 9.28, 6.69], [2.54, 10.86, 6.97], [8.13, 8.48, 6.97], [7.93, 12.88, 6.97], [6.17, 13.66, 7.09], [4.1, 11.98, 7.1], [3.67, 14.62, 7.1], [7.15, 10.95, 7.48], [1.26, 12.5, 7.48], [0.89, 8.77, 7.48], [0.0, 0.0, 7.81], [4.65, 13.42, 8.3], [2.36, 10.48, 8.83], [7.89, 8.82, 8.83], [8.34, 12.92, 8.83], [7.79, 15.79, 9.02], [5.13, 9.52, 9.02], [1.03, 14.96, 9.02], [6.74, 10.54, 9.3], [1.11, 13.06, 9.3], [1.46, 8.62, 9.3], [3.12, 13.27, 9.44], [5.28, 14.83, 9.44], [5.55, 12.17, 9.44], [1.53, 10.88, 11.58], [8.66, 9.34, 11.58], [8.41, 11.99, 11.58], [7.19, 13.59, 11.75], [3.53, 11.13, 11.75], [3.23, 15.54, 11.75], [6.17, 8.31, 11.96], [8.76, 14.66, 11.96], [3.67, 9.24, 11.96], [2.38, 13.66, 12.25], [5.99, 15.27, 12.25], [5.58, 11.34, 12.25], [9.3, 10.74, 12.7], [9.3, 16.1, 13.14], [6.92, 13.18, 13.58], [3.31, 11.57, 13.58], [3.72, 15.5, 13.58], [7.78, 10.48, 13.88], [0.54, 12.18, 13.88], [0.98, 9.55, 13.88], [2.1, 13.25, 14.09], [5.77, 15.71, 14.09], [6.07, 11.3, 14.09], [7.77, 15.96, 14.25], [5.29, 9.45, 14.25], [0.89, 14.85, 14.25], [6.18, 13.57, 16.4], [4.01, 12.02, 16.4], [3.76, 14.67, 16.4], [7.19, 8.22, 16.56], [8.17, 13.81, 16.56], [3.23, 10.17, 16.56], [1.52, 10.99, 16.77], [8.76, 9.29, 16.77], [8.32, 11.92, 16.77], [2.38, 8.29, 17.07], [5.99, 9.9, 17.07], [0.93, 14.02, 17.07], [4.65, 13.42, 17.51], [9.3, 10.74, 17.95], [2.27, 15.87, 18.4], [7.96, 14.26, 18.4], [3.72, 10.14, 18.4], [3.13, 13.16, 18.69], [5.18, 14.86, 18.69], [5.63, 12.24, 18.69], [6.75, 15.93, 18.9], [5.77, 10.34, 18.9], [1.42, 13.99, 18.9], [7.77, 10.59, 19.07], [0.64, 12.13, 19.07], [0.89, 9.48, 19.07], [6.19, 8.21, 21.19], [8.62, 14.68, 21.24], [3.8, 9.33, 21.22], [2.58, 10.92, 21.3], [8.18, 8.4, 21.34], [7.84, 12.83, 21.33], [6.18, 13.73, 21.62], [4.16, 11.96, 21.59], [3.64, 14.59, 21.62], [6.92, 11.01, 21.85], [1.39, 12.62, 21.79], [0.99, 8.52, 21.78], [9.26, 16.09, 22.39], [4.66, 13.42, 22.79], [2.18, 10.51, 23.12], [8.07, 8.94, 23.16], [8.4, 12.73, 23.16], [7.74, 15.86, 23.68], [5.27, 9.47, 23.6], [0.91, 14.83, 23.64], [6.79, 10.66, 23.73], [1.15, 12.93, 23.64], [1.37, 8.59, 23.61], [3.11, 13.2, 23.89], [5.24, 14.8, 23.98], [5.55, 12.19, 23.97], [6.06, 6.39, 41.1], [8.01, 3.7, 40.19], [4.12, 3.71, 40.19], [6.07, 6.39, 38.97], [1.42, 3.7, 37.85], [3.44, 6.38, 36.71], [8.7, 6.39, 36.7], [1.42, 3.7, 35.72], [6.06, 6.39, 34.35], [8.12, 3.71, 33.29], [4.01, 3.69, 33.29], [6.07, 6.39, 32.24], [1.41, 3.7, 30.86], [3.58, 6.48, 29.62], [8.64, 6.45, 29.88], [1.26, 3.71, 28.77], [6.25, 5.12, 27.6], [8.4, 2.84, 26.16], [3.91, 2.99, 26.89], [4.97, 6.12, 26.3], [6.06, 11.76, 41.1], [8.01, 9.07, 40.19], [4.12, 9.07, 40.19], [6.07, 11.76, 38.97], [1.42, 9.07, 37.85], [3.44, 11.75, 36.71], [8.7, 11.76, 36.7], [1.42, 9.07, 35.72], [6.06, 11.76, 34.35], [8.12, 9.08, 33.29], [4.01, 9.06, 33.29], [6.07, 11.76, 32.24], [1.41, 9.07, 30.86], [3.57, 11.71, 29.86], [8.55, 11.76, 29.72], [1.37, 9.09, 28.76], [6.14, 9.58, 28.55], [7.95, 7.77, 26.24], [3.7, 9.36, 26.3], [6.53, 10.87, 26.94], [6.06, 1.02, 41.1], [8.01, 14.44, 40.19], [4.12, 14.44, 40.19], [6.07, 1.02, 38.97], [1.42, 14.44, 37.85], [3.44, 1.02, 36.71], [8.7, 1.02, 36.7], [1.42, 14.44, 35.72], [6.06, 1.02, 34.35], [8.12, 14.44, 33.29], [4.01, 14.43, 33.29], [6.07, 1.02, 32.24], [1.41, 14.44, 30.86], [3.5, 0.84, 29.94], [8.62, 0.96, 29.84], [1.4, 14.42, 28.76], [6.15, 14.95, 28.9], [8.02, 14.0, 26.27], [4.04, 13.81, 26.64], [6.03, 0.34, 27.42]], "largest_force_eV_per_A": 0.067}, "notes_on_the_results": {"warnings": ["The slab of CsS carries a field, by which its levels are put 0.16 eV higher at the interface than in its middle. The values are less sure for that.", "In r²SCAN's narrower gaps the two crystals' bands overlap, so charge that passes between them may make the offsets too small.", "The joined cell has rearranged, moving an atom of S in CsS by 2.7 Å, and another search could end elsewhere.", "The calculated cell of CsS differs in shape from its measured one by over 5%, so the fit and the strains may not be the real crystal's.", "In the joined cell, through much of the slab of CsS, some distances between neighbours have changed by about 0.3 Å beyond any strain, so it may no longer have the structure that is named."]}, "run_times": ["structure search with the learned potential PET-MAD and D3 (268 atoms): 883 s on 16 vCPUs (AMD EPYC).", "r²SCAN+rVV10 potentials and edges of a bulk crystal in our DFT code, 2 runs (4 to 26 atoms): 5 to 13 s each on 16 vCPUs (AMD EPYC).", "HSE06 band edges of a bulk crystal in our DFT code (26 atoms): 14 s on 60 vCPUs (Intel Xeon).", "HSE06 band edges of a bulk crystal in our DFT code (4 atoms): 7 s on 16 vCPUs (AMD EPYC).", "r²SCAN+rVV10 relaxation of a slab in our DFT code, 3 runs (60 to 268 atoms): 123 to 1,712 s each on 16 vCPUs (AMD EPYC, Intel Xeon).", "r²SCAN+rVV10 single point of a slab in our DFT code, 3 runs (60 to 268 atoms): 34 to 420 s each on 16 vCPUs (Intel Xeon)."]}